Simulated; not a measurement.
{"formula": "RbAuS", "space_group": "Cmcm", "property": "dielectric response", "method": {"name": "r²SCAN perturbation theory for the field, and r²SCAN+rVV10 finite displacements for the vibrations, at 0 K", "program": "dft", "known_error": "In our tests against measurements, in r²SCAN, electronic permittivities under 5, in transition metals' compounds, were typically 10% off (4 crystals), and static ones under 20 were 4% off (85, mostly measured at room temperature)."}, "notes": ["The indices and the reflectance, at normal incidence, hold well below the gap and above the vibrations, and the polarisability is by Clausius and Mossotti's relation. A single permittivity is a mean over directions, and the single index and the reflectance follow from the mean electronic permittivity. The principal indices are listed lowest first, and the birefringence is their spread.", "Tensors have x along a and y in the plane of a and b, and a Born tensor is that of the atom at its site's listed position, with a row for each direction of the field.", "The listed frequencies are harmonic, at Γ and transverse, with each degenerate set given once. Stability away from Γ wasn't calculated.", "The values leave out spin–orbit coupling.", "The remaining notes are on the crystal's structure and ground state.", "The gap in r²SCAN+rVV10 is typically 20 to 30% too narrow, by our tests.", "With spin–orbit coupling a gap in r²SCAN+rVV10 is usually too narrow, so it needn't be nearer the real one than the gap without."], "caution": "The crystal's structure or ground state is in some doubt; see the notes after the results.", "structure": {"cell": {"a": 6.547, "b": 8.117, "c": 6.502}, "sites": [["Rb", "4c", 0, 0.3756, 0.25], ["Au", "4a", 0, 0, 0], ["S", "4c", 0, 0.7962, 0.25]], "relaxed_in": "r²SCAN+rVV10", "starting_structure": "a measured one from the Crystallography Open Database"}, "values": {"static_permittivity": 7.42, "electronic_permittivity": 4.34, "ionic_permittivity": 3.07, "refractive_index": 2.08, "principal_refractive_indices": [1.838, 2.043, 2.34], "birefringence": 0.501, "reflectance_below_the_gap": 0.124, "electronic_polarisability_Å3_per_formula_unit": 10.9, "static_permittivity_tensor": [[5.14, 0, 0], [0, 6.56, 0], [0, 0, 10.5]], "electronic_permittivity_tensor": [[3.38, 0, 0], [0, 4.17, 0], [0, 0, 5.48]], "born_charges_e": [{"site": "Rb", "mean": 1.27, "tensor": [[1.34, 0, 0], [0, 1.31, 0], [0, 0, 1.16]]}, {"site": "Au", "mean": 0.13, "tensor": [[-0.53, 0, 0], [0, 0.28, -0.64], [0, -1.14, 0.65]]}, {"site": "S", "mean": -1.4, "tensor": [[-0.81, 0, 0], [0, -1.59, 0], [0, 0, -1.82]]}], "infrared_active_frequencies_cm-1": [50, 75, 78, 85, 89, 181, 320, 329], "permittivity_that_each_adds": [1.44, 0.05, 0.42, 0.09, 0.58, 0.17, 0.2, 0.13], "other_optical_frequencies_cm-1": [38, 54, 77, 83, 145, 320, 329], "highest_polar_longitudinal_frequency_cm-1": 345}, "ground_state": {"method": "r²SCAN+rVV10", "program": "dft", "energy_above_hull_meV_per_atom": 0, "magnetic_order": "none"}, "notes_on_the_results": {"notes": ["Of the 3.07 that the ions add to the mean permittivity, 1.44 comes from the vibration at 50 cm⁻¹ (kinetic energy 62% Rb and 30% Au), 0.58 from that at 89 cm⁻¹ (72% Rb and 26% Au) and 0.42 from that at 78 cm⁻¹ (63% Rb and 34% Au). The polar vibrations' mean frequency, weighted by what each adds and taken over inverse squares, is 64 cm⁻¹.", "The lowest optical vibration's kinetic energy is 71% Rb and 29% S, and the highest one's 100% S.", "The structure's symmetry forbids piezoelectricity.", "The remaining notes are on the crystal's structure and ground state.", "Learned potentials relaxed some other structures of this formula and put them higher, and DFT didn't calculate them, so one may still be lower."]}, "run_times": {"this_property": ["r²SCAN+rVV10 finite-difference Γ-point phonons with their ground state (6 atoms, 96 k-points): 19 s on 16 vCPUs (AMD EPYC).", "r²SCAN DFPT permittivity and Born charges with their ground state (6 atoms, 96 k-points, further k-points of its own for the field's response): 10 s on 16 vCPUs (AMD EPYC).", "Together these used 7.7 vCPU-minutes."]}}